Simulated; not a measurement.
{"formula": "CuSb6O8(SO4)2", "space_group": "P-1", "property": "relaxed structure and formation energy", "method": {"name": "r²SCAN+rVV10", "program": "dft", "known_error": "On layered crystals in our tests, it missed measured formation enthalpies by 0.08 eV per atom and volumes by 1.9% on average. Its competing phases and elements may have used any of our builds. Put on one zero, their energies agreed within 0.13 meV per atom in nine of ten, but about one magnetic run in fifty ended in another state."}, "notes": ["A learned potential took the relaxation's first steps, and DFT finished it. No distortion of lower symmetry was looked for, except any that an order of spins or orbitals brings, so the crystal may be unstable against one.", "The values with spin–orbit coupling rest on a further run, with no atom moved and the spins started along c. All the others leave it out.", "The hull is built from a list of measured and predicted phases of these elements, in the same method. Most of those were relaxed by a learned potential and then loosely by DFT, which in a few left the potential's cell as it was.", "In our tests the cohesive energies of 22 transition metals missed by 0.4 eV per atom on average, and a compound carries its elements' errors in proportion.", "A label such as Sb1 counts that element's sites, in the structure's order.", "Our list of phases has no other structure of this formula, so none was compared.", "r²SCAN binds monovalent Cu in oxides too weakly against divalent Cu and the metal, by about 0.1 eV for each Cu atom in our test against measurement. So it makes Cu₂O unstable against CuO and Cu, though the real one is stable.", "Its gap is called direct or indirect in the zone of the magnetic cell, which is twice as large as the crystal's primitive cell and folds its bands.", "Without a U, the gap in r²SCAN+rVV10 of a compound with moments on an open d shell can be several times too narrow.", "r²SCAN+rVV10 can choose the wrong magnetic order, or give one to a crystal that really has none."], "values": {"formation_energy_eV_per_atom": -1.439, "energy_above_hull_meV_per_atom": 10, "cohesive_energy_eV_per_atom": 4.34, "band_gap_eV": 1.36, "gap_is_direct": false, "least_direct_gap_eV": 1.37, "density_g_per_cm3": 5.1, "volume_Å3_per_atom": 14.52, "magnetic_order": "antiferromagnetic", "kind_of_order_is_decided_in_this_method": true, "net_moment_μB_per_formula_unit": 0.0, "formation_energy_with_spin_orbit_eV_per_atom": -1.43, "band_gap_with_spin_orbit_eV": 1.35, "dimensions_of_bonding": 2, "is_polar": false, "nearest_neighbours_Å": {"O–S": 1.46, "Cu–O": 1.94, "Sb–O": 2.0}, "neighbours": {"Cu": "4 O (2 at 1.94 and 2 at 1.98 Å) [CuO₄ square, angles 79 to 101°]", "Sb1": "5 O (3 at 2.01 to 2.10, 1 at 2.38 and 1 at 2.81 Å) [1 more O at 2.97 Å]", "Sb2": "4 O at 2.00 to 2.33 Å [SbO₄, all to one side, with angles of 75 to 148°; 1 more O at 2.94 Å]", "Sb3": "6 O (4 at 2.01 to 2.27 and 2 at 2.91 to 2.98 Å) [2 more O at 3.25 to 3.30 Å]", "O1 and O6": "1 Cu at 1.94 to 1.98 Å and 2 Sb at 2.00 to 2.10 Å", "O2": "1 S at 1.51 Å and 1 Sb at 2.33 Å (S–O–Sb 118°)", "O3": "1 S at 1.46 Å", "O4": "1 S at 1.51 Å and 2 Sb at 2.38 and 2.91 Å", "O5": "1 S at 1.47 Å and 1 Sb at 2.81 Å (S–O–Sb 113°)", "O7": "3 Sb (1 at 2.01 and 2 at 2.12 Å)", "O8": "3 Sb (1 at 2.01, 1 at 2.02 and 1 at 2.27 Å, the nearest two 109° apart)", "S": "4 O (1 at 1.46, 1 at 1.47 and 2 at 1.51 Å)"}, "shortest_distances_of_other_pairs_Å": {"Cu–Sb": 3.17, "Sb–Sb": 3.28}, "lowest_mixture_of_other_formulas": [{"formula": "SbO2", "space_group": "C2/c", "share_of_atoms": 0.6, "formation_energy_eV_per_atom": -1.571, "structure_is_from": "the Materials Project"}, {"formula": "Sb2O(SO4)2", "space_group": "P4_12_12", "share_of_atoms": 0.26, "formation_energy_eV_per_atom": -1.453, "structure_is_from": "the Materials Project"}, {"formula": "CuSO4", "space_group": "Pnma", "share_of_atoms": 0.09, "formation_energy_eV_per_atom": -1.265, "structure_is_from": "the Materials Project"}, {"formula": "CuS", "space_group": "R-3m", "share_of_atoms": 0.05, "formation_energy_eV_per_atom": -0.291, "structure_is_from": "our own calculations"}], "energy_above_that_mixture_meV_per_atom": 10}, "measured": ["Measured at an unlisted temperature: a = 5.534 Å, b = 7.671 Å, c = 9.237 Å, α = 96.50°, β = 93.82° and γ = 109.73° (Zimmermann et al., Dalton Transactions, 2015; COD 7037304). The relaxed volume is 0.3% smaller. In the measured cell, the relaxed fractional coordinates put every atom within 0.05 Å of its measured place.", "Measured: volume 14.58 Å³/atom (293 K, diffraction)."], "structure": {"cell": {"a": 5.514, "b": 7.654, "c": 9.263, "alpha": 96.37, "beta": 93.7, "gamma": 109.89}, "sites": [["Cu", "1a", 0, 0, 0], ["Sb", "2i", 0.2963, 0.9822, 0.7195], ["Sb", "2i", 0.3423, 0.356, 0.303], ["Sb", "2i", 0.3431, 0.6636, 0.9829], ["O", "2i", 0.0361, 0.16, 0.1835], ["O", "2i", 0.058, 0.5187, 0.2715], ["O", "2i", 0.1058, 0.2603, 0.5982], ["O", "2i", 0.2482, 0.8499, 0.2533], ["O", "2i", 0.323, 0.7342, 0.4791], ["O", "2i", 0.3314, 0.129, 0.9227], ["O", "2i", 0.4422, 0.7985, 0.7961], ["O", "2i", 0.4638, 0.48, 0.1278], ["S", "2i", 0.1283, 0.712, 0.3559]], "relaxed_in": "r²SCAN+rVV10", "before_relaxation": {"source": "a measured one from the Crystallography Open Database", "space_group": "P-1", "cell": {"a": 5.534, "b": 7.671, "c": 9.237, "alpha": 96.5, "beta": 93.82, "gamma": 109.73}, "sites": [["Cu", "1a", 0, 0, 0], ["Sb", "2i", 0.2961, 0.9819, 0.7202], ["Sb", "2i", 0.3401, 0.3554, 0.3033], ["Sb", "2i", 0.3465, 0.6645, 0.9812], ["O", "2i", 0.0367, 0.1617, 0.1859], ["O", "2i", 0.0565, 0.5206, 0.2736], ["O", "2i", 0.0982, 0.2573, 0.5958], ["O", "2i", 0.2441, 0.8467, 0.2509], ["O", "2i", 0.3268, 0.7382, 0.4754], ["O", "2i", 0.3316, 0.1289, 0.9231], ["O", "2i", 0.444, 0.7996, 0.7941], ["O", "2i", 0.4573, 0.4758, 0.1274], ["S", "2i", 0.1288, 0.7134, 0.3549]]}}, "notes_on_the_results": {"notes": ["Through its 4 O, Cu shares edges with 2 Sb, and corners with 4 Sb. Through its 5 O, Sb1 shares edges with 1 Cu and 1 Sb, and corners with 3 Sb (Sb–O–Sb 121 to 131°) and 2 S. Through its 4 O, Sb2 shares an edge with 1 Sb, and corners with 1 Cu, 4 Sb (Sb–O–Sb 112 to 137°) and 1 S. Through its 6 O, Sb3 shares edges with 3 Sb, and corners with 1 Cu, 3 Sb (Sb–O–Sb 112 to 137°) and 2 S. Through its 4 O, S shares corners with 5 Sb.", "The strongest bonds, judged by their lengths, form layers, and the shortest contact between those is Sb–O at 2.81 Å.", "The formation energy is relative to fcc Cu, rhombohedral Sb, O₂ molecules and orthorhombic S₈.", "The CuS in the mixture lies 8 meV per atom below a measured form, which is in space group P6_3/mmc (COD 9009723)."]}, "run_times": {"relaxation_and_ground_state": ["The learned potential PET-MAD, first guess at the structure, which DFT may not use (25 atoms): 15 s on 4 vCPUs (AMD EPYC).", "r²SCAN+rVV10 single point, 14 runs: from 6 s (25 atoms, 24 k-points, light settings) to 15 s (50 atoms, 15 k-points, spin-polarised, light settings) on 16 vCPUs (AMD EPYC), summing to 2.6 min.", "r²SCAN+rVV10 relaxation, 3 runs (spin-polarised): from 33 s (25 atoms, 112 k-points, 2 steps) to 47 s (50 atoms, 56 k-points, 2 steps) on 16 vCPUs (AMD EPYC), summing to 1.9 min.", "r²SCAN+rVV10 single point with band energies, 3 runs (50 atoms, spin-polarised): from 28 s (12 k-points, bands at 14 k-points) to 1.8 min (56 k-points, bands at 80 k-points) on 16 vCPUs (AMD EPYC), summing to 3.7 min.", "r²SCAN+rVV10+SOC single point with band energies (50 atoms, 12 k-points, bands at 14 k-points): 12 min on 16 vCPUs (AMD EPYC).", "Together these used 5.5 vCPU-hours."]}}